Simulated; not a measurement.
{"formula": "NaMn5Br12", "space_group": "C2/m", "property": "magnetic ground state among collinear orders", "method": {"name": "r²SCAN+U+rVV10 (U = 1.7 eV on Mn)", "program": "dft", "known_error": "On oxides and halides with a U in our tests, it told rightly whether a magnet has a net moment or is an antiferromagnet in 158 of 184, missed measured ordered moments by 0.3 μB on average, and gave an order to 10 of 11 that really have none. Its competing phases and elements may have used any of our builds. Put on one zero, their energies agreed within 0.13 meV per atom in nine of ten, but about one magnetic run in fifty ended in another state."}, "notes": ["The moments are spins alone, and a site's is that within a sphere whose radius is about 0.4 of its atom's shortest bond.", "A label such as Mn1 counts that element's sites, in the structure's order.", "In our tests on five chlorides and bromides, the gap in r²SCAN with a U was up to 1.5 eV too narrow."], "caution": "Some of these results are doubtful; see the notes after them.", "structure": {"cell": {"a": 6.677, "b": 11.695, "c": 12.656, "beta": 80.54}, "sites": [["Na", "2a", 0, 0, 0], ["Mn", "2d", 0, 0.5, 0.5], ["Mn", "4g", 0, 0.3353, 0], ["Mn", "4h", 0, 0.1662, 0.5], ["Br", "4i", 0.1283, 0, 0.6221], ["Br", "4i", 0.3196, 0, 0.1243], ["Br", "8j", 0.1292, 0.3334, 0.6204], ["Br", "8j", 0.2262, 0.18, 0.8781]], "relaxed_in": "r²SCAN+U+rVV10 (U = 1.7 eV on Mn)", "starting_structure": "a calculated one from the Alexandria database"}, "values": {"magnetic_order": "antiferromagnetic", "kind_of_order_is_decided_in_this_method": false, "net_moment_μB_per_formula_unit": 0.0, "site_moments_μB": {"Mn1": [4.56, -4.56], "Mn2": [4.31, -4.31], "Mn3": [4.55, -4.55], "Br4": [0.06, -0.06]}, "list_of_orders": [{"order": "parallel spins", "energy_meV_per_magnetic_atom": 0}, {"order": "spins opposed in none of the Mn2–Mn2 pairs at 3.84 Å, none of the Mn1–Mn3 pairs at 3.86 Å, none of the Mn3–Mn3 pairs at 3.87 Å, none at 3.89 Å, none of the Mn1–Mn3 pairs at 3.90 Å and half of the Mn1–Mn2 pairs at 6.61 Å", "energy_meV_per_magnetic_atom": 1.2}, {"order": "spins opposed in none of the Mn2–Mn2 pairs at 3.84 Å, half of the Mn1–Mn3 pairs at 3.86 Å, all of the Mn3–Mn3 pairs at 3.87 Å, all at 3.89 Å, half of the Mn1–Mn3 pairs at 3.90 Å and none of the Mn1–Mn2 pairs at 6.61 Å", "energy_meV_per_magnetic_atom": 1.7}, {"order": "spins opposed in all of the Mn2–Mn2 pairs at 3.84 Å, none of the Mn1–Mn3 pairs at 3.86 Å, all of the Mn3–Mn3 pairs at 3.87 Å, none at 3.89 Å, all of the Mn1–Mn3 pairs at 3.90 Å and half of the Mn1–Mn2 pairs at 6.61 Å", "energy_meV_per_magnetic_atom": 7.4}, {"order": "the ground state's order (spins opposed in none of the Mn2–Mn2 pairs at 3.84 Å, half of the Mn1–Mn3 pairs at 3.86 Å, half of the Mn3–Mn3 pairs at 3.87 Å, all at 3.89 Å, all of the Mn1–Mn3 pairs at 3.90 Å and all of the Mn1–Mn2 pairs at 6.61 Å)", "energy_meV_per_magnetic_atom": 8.8}]}, "ground_state": {"method": "r²SCAN+U+rVV10", "program": "dft", "energy_above_hull_meV_per_atom": 23}, "notes_on_the_results": {"notes": ["By their coarse meshes of k-points, the list's energies can be several meV off.", "The magnetic order is undecided, since the lowest states are too close to rank with confidence. One of them has a net moment of 24.0 μB per formula unit, and the values are for another. Spins are opposed in half of the Mn1–Mn3 pairs at 3.86 Å and in half of the Mn3–Mn3 pairs at 3.87 Å.", "This is the lowest state found from 36 collinear starts. The list's distances and energies, per Mn, are from rougher runs with fewer k-points, on the structure relaxed from parallel spins. With the two compared states relaxed and with the full k-points, this state lies 0.7 meV per Mn below parallel spins. The gap depends on the order: in r²SCAN+U+rVV10 and on the same k-points, another state, with a net moment of 24.0 μB per formula unit, has no gap. The list leaves out further states, from +2.2 up.", "In its magnetic order, a distortion strains the crystal by up to 1.2% and shifts atoms by up to 0.06 Å, which is averaged out in the structure that is given. Before that averaging, Mn2 has 6 Br at 2.56 to 2.75 Å.", "The electrons with a U may settle in several states, and this is the lowest that a search found in this cell."]}}